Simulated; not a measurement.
{"formula": "K3Pb2NpSe6", "space_group": "C2/m", "property": "relaxed structure and formation energy", "method": {"name": "r²SCAN+rVV10", "program": "dft", "known_error": "On compounds of Pa to Cm in our tests, with or without rVV10, it missed over 50 measured formation enthalpies by 0.07 to 0.08 eV per atom and 147 volumes by 2.2% on average."}, "notes": ["A learned potential took the relaxation's first steps, and DFT finished it. No distortion of lower symmetry was looked for, except any that an order of spins or orbitals brings, so the crystal may be unstable against one.", "The values with spin–orbit coupling rest on a further run, with no atom moved and the spins started along c. All the others leave it out. With Pa to Cm we haven't tested the coupling's effect on the formation energy against measurement, and it can differ much between functionals and between programs.", "The hull is built from a list of measured and predicted phases of these elements, in the same method. Most of those were relaxed by a learned potential and then loosely by DFT, which in a few left the potential's cell as it was.", "In our tests the cohesive energies of Th to Cm missed by up to 1 eV per atom.", "Without spin–orbit coupling, which lowers free atoms of Tl, Pb, Bi and Po, the cohesive energy is too high.", "The states at the Fermi level are averaged over about 0.1 eV.", "A label such as K1 counts that element's sites, in the structure's order.", "The formation energy is relative to bcc K, fcc Pb, α-Np and trigonal Se.", "Our list of phases has no other structure of this formula, so none was compared.", "A partly filled 5f shell has several states in r²SCAN, and a calculation can end in one that is up to 0.1 eV per atom above the lowest, with another gap and another ranking of the magnetic orders.", "The moments on neptunium are the spins alone, without the orbital moment, which opposes the spin and is usually as large or larger. The real moments on neptunium, and their order, may be quite different, or they may vanish.", "Neptunium has no stable isotope, so this crystal is radioactive.", "r²SCAN+rVV10 can give a metal moments that are too large, or that the real one lacks, and can choose the wrong order."], "values": {"formation_energy_eV_per_atom": -1.225, "energy_above_hull_meV_per_atom": 9, "cohesive_energy_eV_per_atom": 3.73, "band_gap_eV": 0.0, "states_at_fermi_level_per_eV_per_atom": 0.31, "unenhanced_sommerfeld_coefficient_mJ_per_K2_per_mol_of_atoms": 0.72, "density_g_per_cm3": 5.69, "volume_Å3_per_atom": 30.2, "magnetic_order": "antiferromagnetic", "kind_of_order_is_decided_in_this_method": true, "net_moment_μB_per_formula_unit": 0.0, "formation_energy_with_spin_orbit_eV_per_atom": -1.188, "band_gap_with_spin_orbit_eV": 0.0, "states_at_fermi_level_with_spin_orbit_per_eV_per_atom": 0.31, "dimensions_of_bonding": 3, "is_polar": false, "nearest_neighbours_Å": {"Np–Se": 2.82, "Pb–Se": 3.03, "K–Se": 3.25}, "neighbours": {"K1": "6 Se (4 at 3.25 and 2 at 3.42 Å) [KSe₆ octahedron, angles 77 to 103°]", "K2": "6 Se (2 at 3.25, 2 at 3.29 and 2 at 3.35 Å) [KSe₆ octahedron, angles 76 to 101°]", "Pb": "6 Se at 3.03 Å [PbSe₆ octahedron, angles 81 to 95°]", "Np": "6 Se at 2.82 Å [NpSe₆ octahedron]", "Se1": "1 Np at 2.82 Å, 2 Pb at 3.03 Å and 3 K (2 at 3.29 and 1 at 3.42 Å)", "Se2": "1 Np at 2.82 Å, 2 Pb at 3.03 Å and 3 K (2 at 3.25 and 1 at 3.35 Å)"}, "lowest_mixture_of_other_formulas": [{"formula": "K2PbNpSe4", "space_group": "P2/m", "share_of_atoms": 0.667, "formation_energy_eV_per_atom": -1.402, "structure_is_from": "Alexandria"}, {"formula": "K2Pb2Se3", "space_group": "Fdd2", "share_of_atoms": 0.146, "formation_energy_eV_per_atom": -0.986, "structure_is_from": "our own calculations"}, {"formula": "K2Se3", "space_group": "Cmc2_1", "share_of_atoms": 0.104, "formation_energy_eV_per_atom": -0.957, "structure_is_from": "the Materials Project"}, {"formula": "PbSe", "space_group": "Fm-3m", "share_of_atoms": 0.083, "formation_energy_eV_per_atom": -0.669, "structure_is_from": "the Materials Project"}], "energy_above_that_mixture_meV_per_atom": 9}, "structure": {"cell": {"a": 7.483, "b": 12.908, "c": 7.904, "beta": 108.3}, "sites": [["K", "2a", 0, 0, 0], ["K", "4g", 0, 0.3254, 0], ["Pb", "4h", 0, 0.1654, 0.5], ["Np", "2d", 0, 0.5, 0.5], ["Se", "4i", 0.2612, 0, 0.7142], ["Se", "8j", 0.2262, 0.3437, 0.7114]], "relaxed_in": "r²SCAN+rVV10", "before_relaxation": {"source": "a calculated one from the Alexandria database", "space_group": "C2/m", "cell": {"a": 7.607, "b": 13.166, "c": 7.977, "beta": 108.64}, "sites": [["K", "2a", 0, 0, 0], ["K", "4g", 0, 0.3255, 0], ["Pb", "4h", 0, 0.1656, 0.5], ["Np", "2d", 0, 0.5, 0.5], ["Se", "4i", 0.2684, 0, 0.709], ["Se", "8j", 0.2213, 0.3481, 0.7084]]}}, "notes_on_the_results": {"notes": ["Through its 6 Se, Pb shares edges with 3 Pb and 3 Np. Through its 6 Se, Np shares edges with 6 Pb. That count leaves out K.", "The relaxed crystal is itself among the listed phases, one from Alexandria.", "Its Fermi level lies about 0.3 eV below a gap of about 0.8 eV, with 2 holes between them for every 24 atoms. r²SCAN puts the filled 5f levels of neptunium too high and the empty ones too low, which can close a gap."]}, "run_times": {"relaxation_and_ground_state": ["The learned potential PET-OMat, first guess at the structure, which DFT may not use (12 atoms): 8 s on 4 vCPUs (AMD EPYC).", "r²SCAN+rVV10 single point (12 atoms, 3×3×3 k-mesh, spin-polarised): 2.7 min on 4 vCPUs (Intel Xeon).", "r²SCAN+rVV10 single point, 14 runs: from 26 s (12 atoms, 100 k-points, light settings) to 4.4 min (24 atoms, 144 k-points, spin-polarised) on 16 vCPUs (Intel Xeon), summing to 22 min.", "r²SCAN+rVV10 single point, 2 runs (24 atoms, 144 k-points, spin-polarised): 8.7 to 14 min each on 32 vCPUs (Intel Xeon).", "r²SCAN+rVV10 relaxation, 3 runs (spin-polarised): from 4.2 min (12 atoms, 60 k-points, 6 steps) to 7.5 min (24 atoms, 48 k-points, 5 steps) on 16 vCPUs (Intel Xeon), summing to 17 min.", "r²SCAN+rVV10 relaxation (24 atoms, 48 k-points, spin-polarised, 5 steps): 21 min on 32 vCPUs (Intel Xeon).", "r²SCAN+rVV10 single point with band energies (24 atoms, 144 k-points, bands at 127 k-points, spin-polarised): 4.7 min on 16 vCPUs (Intel Xeon).", "r²SCAN+rVV10 single point with density of states (24 atoms, 32 k-points, 256-point k-mesh for the density of states, spin-polarised): 1.9 min on 16 vCPUs (Intel Xeon).", "r²SCAN+rVV10+SOC single point with density of states (24 atoms, 32 k-points, 256-point k-mesh for the density of states): 19 min on 32 vCPUs (AMD EPYC).", "Together these used 46 vCPU-hours."]}}